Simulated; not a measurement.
{"formula": "Na2CeNiF8", "space_group": "P-1", "property": "refractive index and optical absorption", "method": {"name": "r²SCAN+U by independent particles, moved to HSE06's gap, without excitons, local fields, phonons or spin–orbit coupling", "program": "dft", "known_error": "We have no test on magnets, and in our tests on 54 other crystals with direct gaps over 1.2 eV, it missed the refractive index measured below the gap by 3% on average."}, "notes": ["In a magnet one shift for all transitions is crude, and those within an ion's own shell, which colour many such crystals, are missing. r²SCAN+U misplaces the f levels of Ce, so the transitions from or to them are unreliable.", "The onsets share the error of HSE06's gap. In our tests on 44 magnetic insulators of 3d metals, HSE06 missed the measured gap, mostly an edge of absorption, by 0.7 eV on average, and was usually too wide.", "The remaining notes are on the crystal's structure and ground state.", "In our tests on five chlorides and bromides, the gap in r²SCAN with a U was up to 1.5 eV too narrow. We have tested no fluoride, whose gap may be several eV too narrow.", "r²SCAN+U can choose the wrong magnetic order, or give one to a crystal that really has none."], "values": {"refractive_index_at_long_wavelengths": 1.58, "electronic_permittivity": 2.48, "refractive_index_at_589_nm": 1.61, "refractive_index_at_589_nm_by_polarisation": {"at 32° from b": 1.57, "at 24° from a": 1.59, "at 26° from c": 1.67}, "birefringence_at_long_wavelengths": 0.08, "birefringence_at_589_nm": 0.098, "abbe_number": 20, "onset_of_direct_absorption_at_1_per_μm_eV": 3.17, "onset_above_band_gap_eV": 0.18, "onset_of_direct_absorption_at_10_per_μm_eV": 4.44, "direct_absorption_at_589_nm_per_μm": 0, "efficiency_of_an_ideal_solar_cell_0.5_μm_thick_by_direct_absorption_percent": 2.8}, "structure": {"cell": {"a": 3.703, "b": 5.32, "c": 7.941, "alpha": 86.75, "beta": 89.84, "gamma": 89}, "sites": [["Na", "2i", 0.4975, 0.4606, 0.2881], ["Ce", "1a", 0, 0, 0], ["Ni", "1b", 0, 0, 0.5], ["F", "2i", 0.0079, 0.3182, 0.8192], ["F", "2i", 0.0078, 0.155, 0.2704], ["F", "2i", 0.4489, 0.7787, 0.464], ["F", "2i", 0.5005, 0.7704, 0.9532]], "relaxed_in": "r²SCAN+U (U = 1 eV on Ce and 2.4 eV on Ni)", "starting_structure": "a calculated one from the Alexandria database"}, "ground_state": {"method": "r²SCAN+U", "program": "dft", "energy_above_hull_meV_per_atom": 90, "magnetic_order": "antiferromagnetic"}, "notes_on_the_results": {"notes": ["Every transition is moved up by 1.36 eV, which makes the least direct gap 3.00 eV, as in HSE06. That is also its band gap.", "The transition across r²SCAN+U's least direct gap is forbidden or nearly so: its Kane energy 2|p|²/m is under 0.01 eV. No transition at that point up to 3.0 eV higher has a mean Kane energy of 1 eV.", "Some polarisation reaches 1 per μm at 3.16 eV, and each has done so by 3.79 eV. But they don't all reach it at once until 4.18 eV.", "Up to 10 eV, the mean ε₂, smoothed by 0.1 eV, has 6 peaks, of which the lowest in energy and the most prominent are 0.46 at 3.4 eV, 1.1 at 5.4 eV, 1.2 at 6.4 eV and 0.90 at 8.2 eV.", "Sunlight (AM1.5G) offers 1.9 mA/cm² above the band gap of 3.00 eV, of which a film 500 nm thick on a mirror, with no reflection at its front, absorbs 1.1. With only the radiative loss of a perfect absorber with that gap, a film's efficiency would be 2.8%."]}, "run_times": {"this_property": ["HSE06 single point with band energies (24 atoms, 24 k-points, bands at 4 k-points, spin-polarised): 7.8 min on 16 vCPUs (Intel Xeon).", "r²SCAN+U single point with independent-particle optics, 2 runs (24 atoms, 128 k-points, spin-polarised): 41 s (1 k-point for the optics, 68 empty bands) and 39 min (103 empty bands, k·p interpolation between the k-points) on 16 vCPUs.", "Together these used 13 vCPU-hours."]}}